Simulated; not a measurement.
{"formula": "Sr3Bi5", "space_group": "Fdd2", "property": "orbital make-up of the electronic states", "method": {"name": "r²SCAN+rVV10, with Löwdin's projections of the states", "program": "our DFT code", "known_error": "In our tests on 61 crystals, our DFT code and VASP agreed within 0.05 eV on a centre and 1 point on a share nine times in ten, but another choice of orbitals often changes a share by 10 to 60% of itself, and typically moves a centre by 0.1 eV, or by 0.3 for an early metal's d and 0.7 for a metal's p."}, "notes": ["Our DFT code projects the states on free atoms' orbitals, made orthogonal by Löwdin's method, and our own script averages over energy, so counts and shares are approximate.", "A shell's centre is the mean energy of the middle 80% of its filled states, over all its element's atoms, and its marks are the means around their 10% and 90% points. Its count includes its share of the bonds, so a formally empty shell has one too.", "Energies are from the Fermi level, and states are counted down to −17 eV. A shell may have gaps between its marks, so its centre is a mean and needn't be a level. Weight in a distant band can pull a mark far out, and the centre too.", "Densities of states are of both spins, and are converged to about 5%, except beside narrow peaks and in dips. Those at the Fermi level are averaged over about 0.1 eV, so beside a steep edge they take in its tail.", "The rest of the states lies in shells that aren't named, such as most elements' outer s, or in no orbital, as between the atoms. Most metals' empty p shells aren't projected on, so their neighbours' counts and shares take in part of that weight.", "The empty d shell of Sr is projected on for the shares, and not for the counts.", "The d shell of Sr is wide enough to take in part of the neighbours' states, so its weight at the Fermi level can be too high.", "These states are calculated without spin–orbit coupling, which would split Bi 6p."], "structure": {"cell": {"a": 6.817, "b": 20.488, "c": 16.279}, "sites": [["Sr", "8a", 0, 0, 0], ["Sr", "16b", 0.0225, 0.1692, 0.5122], ["Bi", "8a", 0, 0, 0.465], ["Bi", "16b", 0.0063, 0.165, 0.0901], ["Bi", "16b", 0.0797, 0.1923, 0.9]], "relaxed_in": "r²SCAN+rVV10", "starting_structure": "a calculated one from the Alexandria database"}, "values": {"filled_shells": {"Bi 6s": {"electrons_per_atom": 1.9, "centre_eV": -10.83, "lower_mark_eV": -12.2, "upper_mark_eV": -7.1}, "Bi 6p": {"electrons_per_atom": 3.8, "centre_eV": -2.4, "lower_mark_eV": -4.8, "upper_mark_eV": -0.7}}, "states_at_the_fermi_level_per_eV_per_atom": 0.5, "mean_states_per_eV_per_atom_in_ranges_from_the_fermi_level": {"−1.5 to 0 eV": 0.52, "−0.3 to 0 eV": 0.39, "0 to 0.3 eV": 0.4, "0 to 1.5 eV": 0.39}, "shares_at_the_fermi_level_percent": {"Bi 6p": 69, "Sr 4d": 20, "Bi 6s": 7, "the rest": 5}, "states_at_the_fermi_level_per_eV_per_atom_of_its_element": {"Sr 4d": 0.26, "Bi 6s": 0.052, "Bi 6p": 0.55}}, "ground_state": {"method": "r²SCAN+rVV10", "program": "our DFT code", "energy_above_hull_meV_per_atom": 41, "magnetic_order": "none"}, "notes_on_the_results": {"notes": ["Within 1.5 eV of the Fermi level the density of states, per eV and atom and averaged over about 0.1 eV, is highest (0.75) at −1.20 eV. Within 1.5 eV of the Fermi level it is lowest (0.21) at −0.35 eV."]}, "run_times": {"this_property": ["Our DFT code, r²SCAN+rVV10 single point with density of states, 2 runs (16 atoms, 6×6×6 k-mesh, 11×11×11 k-mesh for the density of states): 3.8 to 4.9 min each on 16 vCPUs.", "Of these, the runs added for the analysis of the shells (methods run: r²SCAN+rVV10) used 78 vCPU-minutes.", "Of these, the runs added for the analysis of the Fermi level (methods run: r²SCAN+rVV10) used 61 vCPU-minutes.", "A calculation may also rest on runs that weren't added for it."]}}